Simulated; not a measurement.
{"formula": "(O2)PbF5", "space_group": "P-1", "property": "relaxed structure and formation energy", "method": {"name": "r²SCAN+rVV10", "program": "dft", "known_error": "On crystals of molecules or chains in our tests, it missed measured formation enthalpies by 0.07 eV per atom and volumes by 3% on average; but in 131 F-rich crystals, r²SCAN+rVV10, mostly without a U, made every volume smaller than the measured one, by 6% on average. Its competing phases and elements may have used any of our builds. Put on one zero, their energies agreed within 0.13 meV per atom in nine of ten, but about one magnetic run in fifty ended in another state."}, "notes": ["The values with spin–orbit coupling rest on a further run, with no atom moved and the spins started along c. All the others leave it out. In our tests on four compounds of Pb, formation energies lay 0.12 eV per atom below measured enthalpies on average without the coupling, and 0.03 below with it.", "The hull is built from a list of measured and predicted phases of these elements, in the same method. Most of those were relaxed by a learned potential and then loosely by DFT, which in a few left the potential's cell as it was.", "Without spin–orbit coupling, which lowers free atoms of Tl, Pb, Bi and Po, the cohesive energy is too high.", "A label such as F1 counts that element's sites, in the structure's order.", "The formation energy is relative to fcc Pb, O₂ molecules and F₂ molecules.", "Our list of phases has no other structure of this formula, so none was compared.", "r²SCAN+rVV10 can choose the wrong magnetic order, or give one to a crystal that really has none."], "caution": "Some of these results are doubtful; see the notes after them.", "values": {"formation_energy_eV_per_atom": -1.349, "energy_above_hull_meV_per_atom": 6, "cohesive_energy_eV_per_atom": 3.0, "band_gap_eV": 1.38, "gap_is_direct": true, "least_direct_gap_eV": 1.38, "density_g_per_cm3": 4.61, "volume_Å3_per_atom": 15.05, "magnetic_order": "ferromagnetic", "kind_of_order_is_decided_in_this_method": false, "net_moment_μB_per_formula_unit": 1.0, "formation_energy_with_spin_orbit_eV_per_atom": -1.313, "band_gap_with_spin_orbit_eV": 1.37, "dimensions_of_bonding": 1, "is_polar": false, "nearest_neighbours_Å": {"O–O": 1.14, "Pb–F": 2.04}, "neighbours": {"Pb": "6 F (2 at 2.04, 2 at 2.05 and 2 at 2.15 Å) [PbF₆ octahedron, angles 87 to 93°]", "O": "1 O at 1.14 Å", "F1": "2 Pb at 2.15 Å (180° apart)", "F2": "1 Pb at 2.04 Å", "F3": "1 Pb at 2.05 Å"}, "lowest_mixture_of_other_formulas": [{"formula": "PbF4", "space_group": "I4_1/amd", "share_of_atoms": 0.625, "formation_energy_eV_per_atom": -2.106, "structure_is_from": "OQMD"}, {"formula": "OF", "space_group": "C2", "share_of_atoms": 0.25, "formation_energy_eV_per_atom": -0.121, "structure_is_from": "Alexandria"}, {"formula": "O2", "space_group": "C2/m", "share_of_atoms": 0.125, "formation_energy_eV_per_atom": -0.068, "structure_is_from": "the Materials Project"}], "energy_above_that_mixture_meV_per_atom": 6}, "structure": {"cell": {"a": 4.291, "b": 4.877, "c": 6.599, "alpha": 76.89, "beta": 72.1, "gamma": 67.46}, "sites": [["Pb", "1a", 0, 0, 0], ["O", "2i", 0.4947, 0.4001, 0.4722], ["F", "1d", 0.5, 0, 0], ["F", "2i", 0.0486, 0.2138, 0.6947], ["F", "2i", 0.2475, 0.6076, 0.8651]], "relaxed_in": "r²SCAN+rVV10", "before_relaxation": {"source": "a calculated one from the Alexandria database", "space_group": "P-1", "cell": {"a": 4.38, "b": 5.387, "c": 6.501, "alpha": 78.46, "beta": 71.8, "gamma": 69.2}, "sites": [["Pb", "1a", 0, 0, 0], ["O", "2i", 0.493, 0.4061, 0.4708], ["F", "1d", 0.5, 0, 0], ["F", "2i", 0.0606, 0.1951, 0.6912], ["F", "2i", 0.2272, 0.635, 0.8639]]}}, "notes_on_the_results": {"notes": ["DFT reaches this structure both by itself and after a learned potential has taken the relaxation's first steps. No distortion of lower symmetry was looked for, except any that an order of spins or orbitals brings, so the crystal may be unstable against one.", "Through its 6 F, Pb shares corners with 2 Pb (Pb–F–Pb 180°). That count leaves out O.", "The strongest bonds, judged by their lengths, form chains and separate O₂ groups, and the shortest contact between those is O–F at 2.16 Å.", "The PbF₄ in the mixture lies 33 meV per atom below a measured form, which is in space group I4/mmm (COD 1528583).", "The magnetic order is undecided, since the lowest states are too close to rank with confidence.", "The gap depends on the order: in r²SCAN+rVV10 and on the same k-points, another state, with opposed spins and no net moment, has a gap that is 0.07 eV wider.", "The band gap is direct, at the zone-boundary point k = (0, 0.5, 0.5). Both edges of the gap belong to the majority spin. Here k is in the reciprocal axes of the conventional cell.", "Where a spin is spread over several atoms, as here, the gap in r²SCAN+rVV10 was typically about half of HSE06's in our tests."]}, "run_times": {"relaxation_and_ground_state": ["The learned potential PET-MAD, first guess at the structure, which DFT may not use (8 atoms): 14 s on 4 vCPUs (AMD EPYC).", "r²SCAN+rVV10 single point, 10 runs (8 atoms): from 6 s (60 k-points, light settings) to 16 s (60 k-points, spin-polarised, light settings) on 4 vCPUs (Intel Xeon), summing to 1.9 min.", "r²SCAN+rVV10 single point, 13 runs (spin-polarised, light settings): from 5 s to 17 s (both of those: 16 atoms, 30 k-points) on 16 vCPUs, summing to 98 s.", "r²SCAN+rVV10 relaxation, 9 runs (spin-polarised): from 7 s (8 atoms, 60 k-points, 2 steps) to 24 s (8 atoms, 168 k-points, 13 steps) on 16 vCPUs, summing to 2.0 min.", "r²SCAN+rVV10 single point with band energies, 2 runs (8 atoms, 360 k-points, spin-polarised): 10 s (bands at 25 k-points) and 13 s (bands at 277 k-points) on 16 vCPUs (AMD EPYC).", "r²SCAN+rVV10 single point with band energies (8 atoms, 60 k-points, bands at 18 k-points, spin-polarised): 11 s on 4 vCPUs (Intel Xeon).", "r²SCAN+rVV10+SOC single point with band energies (8 atoms, 60 k-points, bands at 18 k-points): 8 s on 16 vCPUs (AMD EPYC).", "Together these used 76 vCPU-minutes."]}}